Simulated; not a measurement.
{"formula": "NbV2Al", "space_group": "Fm-3m", "property": "Bader charges", "method": {"name": "r²SCAN, with Bader's analysis of the density", "program": "our DFT code", "known_error": "In our tests on over 100 crystals, our DFT code's and VASP's mean charges of an element differed by 0.01 e in the median, and by about 0.3 e at most, in perchlorates, where our DFT code's match a calculation with all the electrons."}, "notes": ["A Bader charge is not an oxidation state: in a salt it's usually smaller, and in an alloy it also counts how the atoms share the space.", "Our own script averages the atoms' charges, and gives any maximum of the density on a bond between two like atoms of a non-metal or metalloid to those atoms.", "The remaining notes are on the crystal's structure and ground state.", "In an intermetallic compound, boride, carbide or silicide of a transition metal, the gap in r²SCAN can be too wide as well as too narrow.", "r²SCAN can choose the wrong magnetic order, or give one to a crystal that really has none."], "structure": {"cell": {"a": 6.282}, "sites": [["Nb", "4a", 0, 0, 0], ["V", "8c", 0.25, 0.25, 0.25], ["Al", "4b", 0.5, 0.5, 0.5]], "relaxed_in": "r²SCAN", "starting_structure": "a calculated one from the Alexandria database"}, "values": {"mean_charges_e": {"Nb": -0.14, "V": 0.17, "Al": -0.2}, "mean_basin_volumes_Å3": {"Nb": 18.7, "V": 14.0, "Al": 15.3}}, "ground_state": {"method": "r²SCAN", "program": "our DFT code", "energy_above_hull_meV_per_atom": 0, "magnetic_order": "antiferromagnetic"}, "run_times": {"this_property": ["Our DFT code, r²SCAN single point with Bader charges (4 atoms, 9×9×9 k-mesh, spin-polarised): 16 s on 4 vCPUs (AMD EPYC)."]}}